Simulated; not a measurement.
{"formula": "Ti8CoAg3", "space_group": "P4/mmm", "property": "magnetic moments under pressure", "method": {"name": "r²SCAN, from cells of slightly less and more volume with the shape and atoms relaxed, at 0 K", "program": "dft", "known_error": "In our tests of r²SCAN on three strongly magnetic metals, the net moment's fall with pressure was within 12% of the measured one in two of them, but three times too small in YFe₂, and in 29 crystals whose d ln m/d ln V was 1 or more, another meta-GGA found no magnetic order in half, and typically differed by a factor of two in the rest."}, "notes": ["The remaining notes are on the crystal's structure and ground state.", "r²SCAN can give a metal moments that are too large, or that the real one lacks, and can choose the wrong order."], "caution": "The crystal's structure or ground state is in some doubt; see the notes after the results.", "values": {"log_moment_slope_with_log_volume": 2.14, "hydrostatic_bulk_modulus_GPa": 125}, "structure": {"cell": {"a": 2.952, "c": 22.621}, "sites": [["Ti", "2g", 0, 0, 0.1493], ["Ti", "2g", 0, 0, 0.3285], ["Ti", "2h", 0.5, 0.5, 0.0669], ["Ti", "2h", 0.5, 0.5, 0.4103], ["Co", "1a", 0, 0, 0], ["Ag", "1b", 0, 0, 0.5], ["Ag", "2h", 0.5, 0.5, 0.2389]], "relaxed_in": "r²SCAN", "starting_structure": "a guess, made by putting other elements into another crystal's structure, and relaxing or resizing it with learned potentials"}, "ground_state": {"method": "r²SCAN", "program": "dft", "energy_above_hull_meV_per_atom": 0, "magnetic_order": "ferromagnetic", "kind_of_order_is_decided_in_this_method": false}, "notes_on_the_results": {"notes": ["With 2% less and more volume (steps of 0.02 in ln V), and the shape and atoms relaxed, in the same magnetic order, the pressure changes by +2.61 and −2.39 GPa, which is a bulk modulus of 125 GPa. Each 1% of volume changes a by 0.31% and c by 0.38%.", "The integral of the spin density's size, which is 0.16 μB per atom, changes by −4.25% when squeezed and by +4.30% when stretched, so d ln m/d ln V is 2.14. The net moment changes by +0.003 and −0.004 μB per formula unit.", "The remaining notes are on the crystal's structure and ground state.", "The magnetic order is undecided, since the lowest states are too close to rank with confidence."]}, "run_times": {"this_property": ["r²SCAN relaxation in a fixed cell, 5 runs (12 atoms, 576 k-points, spin-polarised): from 28 s (2 steps) to 51 s (3 steps) on 16 vCPUs (AMD EPYC), summing to 3.5 min."]}}